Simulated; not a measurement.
{"formula": "Pd2Au3Sn2", "space_group": "C2/m", "property": "Mössbauer parameters", "of": {"nucleus": "197Au"}, "method": {"name": "r²SCAN", "program": "dft", "known_error": "Those of linear gold(I) were 11 to 38% too small, and those of square-planar gold(III) up to 1.9 mm/s off, most of all where the measured one is near zero."}, "notes": ["Spin–orbit coupling is left out, which can move the gradients at and beside Au and Sn. In our tests it moved some heavy elements' by next to nothing, and Bi's in Bi₂Se₃ by over half."], "structure": {"cell": {"a": 9.255, "b": 3.587, "c": 7.725, "beta": 92.83}, "sites": [["Pd", "4i", 0.1446, 0, 0.5808], ["Au", "2a", 0, 0, 0], ["Au", "4i", 0.2902, 0, 0.1396], ["Sn", "4i", 0.427, 0, 0.6877]], "relaxed_in": "r²SCAN", "starting_structure": "a calculated one from the Alexandria database"}, "values": {"sites": {"Au1": {"isomer_shift_mm_per_s": null, "quadrupole_splitting_mm_per_s": -2.06, "Vzz_1e21_V_per_m2": -19.4, "asymmetry": 0.06, "Vzz_axis": "along a"}, "Au2": {"isomer_shift_mm_per_s": null, "quadrupole_splitting_mm_per_s": -1.06, "Vzz_1e21_V_per_m2": -9.27, "asymmetry": 0.69, "Vzz_axis": "at 26° to its shortest bond (to Au)"}}}, "ground_state": {"method": "r²SCAN", "program": "dft", "energy_above_hull_meV_per_atom": 64, "magnetic_order": "none"}, "notes_on_the_results": {"notes": ["The parameters are for atoms at rest. Velocities are for the γ ray of 77.3 keV. The splitting has the sign of eQVzz, for the ground level's tabulated quadrupole moment Q of +547 mb (Stone, IAEA, INDC(NDS)-0833, 2021). A site's number counts its element's sites in the structure's order.", "At Au1 the isomer shift comes out as +1.02 mm/s.", "At Au2 the isomer shift comes out as +0.53 mm/s.", "By Löwdin's projections in the DFT code, Au1's d orbitals hold 9.73 electrons, and dxy + dx²−y² − (dxz + dyz)/2 − dz² is −0.01, with z along the axis of Vzz; Au2's d orbitals hold 9.72 electrons, and dxy + dx²−y² − (dxz + dyz)/2 − dz² is +0.01, with z along the axis of Vzz. These counts move charge from anions to cations, so they compare only between sites with like neighbours, and to about 0.03 electron. A positive imbalance makes Vzz more positive, but uneven p orbitals, which aren't counted, often outweigh it.", "The isomer shift is against a source in Pt, from the density at the nucleus by a straight line that is fitted to the measured shifts of 12 sites. It misses those by nearly a fifth of their range, so the shift isn't given as a value."]}, "run_times": {"this_property": ["r²SCAN single point with electric field gradients (7 atoms, 3,402 k-points): 52 s on 16 vCPUs (Intel Xeon).", "r²SCAN single point with electric field gradients on a coarser k-mesh as a check (7 atoms, 1,512 k-points): 76 s on 4 vCPUs (Intel Xeon).", "r²SCAN single point (7 atoms, 800 k-points): 15 s on 16 vCPUs (AMD EPYC).", "Together these used 23 vCPU-minutes."]}}